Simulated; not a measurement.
{"formula": "Ba2WF8", "space_group": "C2/m", "property": "electric field gradients and quadrupole couplings", "method": {"name": "r²SCAN+U (U = 3 eV on W)", "program": "dft", "known_error": "In our tests on 74 crystals, none a known magnet or with a U, 83 quadrupole couplings lay typically 10% from the measured ones, but small ones can be far off, and in four salts with nearly degenerate d orbitals Fe's Mössbauer splittings were mostly 1.6 to 3 times too large."}, "notes": ["The gradients are for atoms at rest. Vzz is the tensor's principal value of largest size. A coupling is the size of eQVzz/h, for the isotope's tabulated quadrupole moment Q (Stone, IAEA, INDC(NDS)-0833, 2021). A site's number counts its element's sites in the structure's order.", "Spin–orbit coupling is left out, which can move the gradients at and beside W. In our tests it moved some heavy elements' by next to nothing, and Bi's in Bi₂Se₃ by over half.", "We haven't compared a gradient at W with measurement, so the known error doesn't cover it.", "The gradients are those of the magnetic state, whose order, uneven filling of the orbitals or slight distortion can give a site a gradient or an asymmetry that the structure's symmetry forbids. Where it makes a site's atoms differ, the largest is given. An NQR line leaves out the hyperfine field of that order, which would split it.", "The remaining notes are on the crystal's structure and ground state.", "The gap in r²SCAN+U may be too narrow, but a U on Mo or W can also open a gap in a crystal that is really a metal.", "The magnetic orders were compared without spin–orbit coupling, which is strong on W, and can change which is lowest.", "r²SCAN+U can choose the wrong magnetic order, or give one to a crystal that really has none."], "caution": "Some of these results are doubtful; see the notes after them.", "structure": {"cell": {"a": 10.778, "b": 7.962, "c": 4.973, "beta": 108.92}, "sites": [["Ba", "4i", 0.3374, 0, 0.6421], ["W", "2a", 0, 0, 0], ["F", "4i", 0.1113, 0, 0.7627], ["F", "4i", 0.4109, 0, 0.1929], ["F", "8j", 0.1244, 0.1663, 0.2519]], "relaxed_in": "r²SCAN+U (U = 3 eV on W)", "starting_structure": "a calculated one from the Alexandria database"}, "values": {"sites": {"Ba": {"Vzz_1e21_V_per_m2": 11.3, "asymmetry": 0.04, "Vzz_axis": "along b (towards a neighbouring F)", "isotope": "137Ba", "quadrupole_coupling_size_MHz": 64.5, "highest_NQR_line_MHz": 32.2}, "W": {"Vzz_1e21_V_per_m2": 24.2, "asymmetry": 0.9}, "F1": {"Vzz_1e21_V_per_m2": 7.93, "asymmetry": 0.68}, "F2": {"Vzz_1e21_V_per_m2": 0.52, "asymmetry": 0.49}, "F3": {"Vzz_1e21_V_per_m2": 9.05, "asymmetry": 0.11}}}, "ground_state": {"method": "r²SCAN+U", "program": "dft", "energy_above_hull_meV_per_atom": 28, "magnetic_order": "ferromagnetic", "kind_of_order_is_decided_in_this_method": false}, "notes_on_the_results": {"notes": ["Where the asymmetry is near 1, Vzz's sign and axis say little.", "The remaining notes are on the crystal's structure and ground state.", "The magnetic order is undecided, since the lowest states are too close to rank with confidence.", "The gap depends on the order: in r²SCAN+U and on the same k-points, another state, with opposed spins and no net moment, has a gap that is 0.11 eV wider.", "The electrons with a U may settle in several states, and this is the lowest that a search found in this cell."]}, "run_times": {"this_property": ["r²SCAN+U single point with electric field gradients (11 atoms, 192 k-points, spin-polarised): 15 s on 16 vCPUs (AMD EPYC)."]}}